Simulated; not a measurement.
{"formula": "TaVO4", "space_group": "P2_1/c", "property": "lattice thermal conductivity", "of": {"temperature_K": 600}, "method": {"name": "the phonons' Boltzmann equation with three-phonon, four-phonon and isotope scattering but none by spins, and wave-like tunnelling between branches, on forces from r²SCAN+U", "program": "The DFT code, phono3py 4.13 and FourPhonon 1.3, with our own scripts for the force constants", "known_error": "In our test of r²SCAN near 300 K on 7 crystals with such strongly damped phonons, it was typically a factor of 1.4 from the measured value, and mostly too low. None of those was a metal or a magnet, or held hydrogen."}, "notes": ["Ta and V are ordered here on sites with like surroundings, over which a real sample may mix them at random. The conductivity is the ordered model's. Scattering by disorder is left out, so the disordered alloy's may be several times lower, above all where it mixes unlike masses.", "The conductivity is a mean over directions, for the perfect lattice as it is at 0 K, whether or not that survives to this temperature.", "The force constants were fitted to the forces in 58 randomly displaced supercells, with Born charges found by perturbation theory with PBEsol+U, on the crystal as relaxed in that, with a U of 2.4 eV on V.", "The forces are those of the antiferromagnetic state that was calculated, at 0 K. Heat that the spins carry is left out, and so is their scattering of phonons. That scattering would lower the lattice's part, above all where the spins are disordered. In our test at 300 K, MnF₂, MnO and MnTe, and NiO and Fe₂O₃ with a U, came out at 0.7 to 1.4 times their measured conductivities, but Cr₂O₃ at 3.4 times.", "The strongest bonds set the cubic forces' share, which says little of a loosely held atom.", "The carriers' medians are weighted by the heat that each mode carries, and that of the free path needn't be the product of the other two. These medians follow whichever modes still carry the heat, so more scattering can raise them.", "Branches are counted from the lowest at each wavevector.", "The phonons' mesh has 729 wavevectors, and a listed mode's share of the heat is that of all its equivalent wavevectors together. The modes nearest Γ also stand for the longer waves that the mesh misses, so their shares, and those of the lowest frequencies, depend on the mesh.", "Tunnelling between branches is in the conductivity, and is left out of the shares of the heat and of the medians.", "The heat capacity and the diffusivity too are the vibrations' alone.", "Wavevectors q are in the reciprocal axes of the conventional cell.", "The values leave out spin–orbit coupling.", "The remaining notes are on the crystal's structure and ground state.", "In our tests on oxides, the gap in r²SCAN with a U missed measured ones by 0.5 eV on average, and was about as often too wide as too narrow.", "r²SCAN+U can choose the wrong magnetic order, or give one to a crystal that really has none."], "caution": "Some of these results are doubtful; see the notes after them.", "values": {"conductivity_W_per_m_K": 5.4, "conductivity_by_axis_W_per_m_K": {"a": 4.4, "b": 5.1, "c": 6.8}, "principal_conductivities_W_per_m_K": [4.3, 5.1, 6.9], "isotopically_pure_conductivity_W_per_m_K": 5.4, "conductivity_in_100_nm_grains_W_per_m_K": 4.7, "conductivity_by_axis_within_one_100_nm_grain_W_per_m_K": {"a": 3.7, "b": 4.4, "c": 5.8}, "frequency_below_which_heat_is_carried_in_100_nm_grains_cm-1": {"50%": 100, "90%": 290}, "percent_of_heat_by_the_lowest_three_branches_in_100_nm_grains": 55, "lattice_thermal_diffusivity_mm2_per_s": 1.6, "isochoric_heat_capacity_MJ_per_m3_K": 3.43, "heat_carriers": {"median_free_path_nm": 8.4, "median_speed_km_per_s": 3.2, "median_lifetime_ps": 2.5, "percent_of_heat_capacity_that_carries_half_the_heat": 2.7}, "frequency_below_which_heat_is_carried_cm-1": {"50%": 88, "90%": 261}, "percent_of_heat_by_frequency_cm-1": {"0 to 50": 18, "50 to 100": 39, "100 to 150": 18, "150 to 200": 10, "200 to 250": 5, "250 to 300": 3, "300 to 350": 2, "350 to 400": 1, "over 400": 4}, "percent_of_heat_by_branch": {"1": 27, "2": 20, "3": 15, "4": 9, "5": 4, "6": 4, "7 to 36": 22}, "modes_that_carry_the_most_heat": [{"branch": 3, "at": "q = (1/9, 0, 0)", "equivalent_wavevectors": 2, "frequency_cm-1": 52, "speed_km_per_s": 7.0, "lifetime_ps": 17, "percent_of_heat": 2.5}, {"branch": 1, "at": "q = (0, 0, 1/9)", "equivalent_wavevectors": 2, "frequency_cm-1": 28, "speed_km_per_s": 3.7, "lifetime_ps": 47, "percent_of_heat": 2.0}, {"branch": 3, "at": "q = (0, 0, 1/9)", "equivalent_wavevectors": 2, "frequency_cm-1": 53, "speed_km_per_s": 7.0, "lifetime_ps": 12, "percent_of_heat": 1.8}, {"branch": 3, "at": "q = (0, 1/9, 0)", "equivalent_wavevectors": 2, "frequency_cm-1": 50, "speed_km_per_s": 6.1, "lifetime_ps": 11, "percent_of_heat": 1.5}, {"branch": 1, "at": "q = (1/9, 1/9, 0)", "equivalent_wavevectors": 4, "frequency_cm-1": 32, "speed_km_per_s": 3.8, "lifetime_ps": 17, "percent_of_heat": 1.4}, {"branch": 3, "at": "q = (1/9, 0, −1/9)", "equivalent_wavevectors": 2, "frequency_cm-1": 51, "speed_km_per_s": 6.3, "lifetime_ps": 10, "percent_of_heat": 1.2}, {"branch": 1, "at": "q = (0, 1/9, 0)", "equivalent_wavevectors": 2, "frequency_cm-1": 29, "speed_km_per_s": 3.5, "lifetime_ps": 26, "percent_of_heat": 1.2}, {"branch": 2, "at": "q = (0, 1/9, 1/9)", "equivalent_wavevectors": 4, "frequency_cm-1": 46, "speed_km_per_s": 4.1, "lifetime_ps": 10, "percent_of_heat": 1.0}], "heat_capacity_weighted_anharmonic_linewidth_percent_of_frequency": 4.7, "cubic_forces_at_classical_thermal_displacements_percent_of_harmonic": 22, "four_phonon_percent_of_heat_carrying_phonons_scattering": 15, "tunnelling_percent_of_conductivity": 13}, "structure": {"cell": {"a": 5.603, "b": 4.686, "c": 5.577, "beta": 114.13}, "sites": [["Ta", "2a", 0, 0, 0], ["V", "2d", 0.5, 0, 0.5], ["O", "4e", 0.144, 0.204, 0.3399], ["O", "4e", 0.3417, 0.6963, 0.6444]], "relaxed_in": "r²SCAN+U (U = 1 eV on V)", "starting_structure": "a calculated one from the Alexandria database"}, "ground_state": {"method": "r²SCAN+U", "program": "dft", "energy_above_hull_meV_per_atom": 8, "magnetic_order": "antiferromagnetic"}, "notes_on_the_results": {"notes": ["The direction of the lowest principal value lies 12° from a.", "The conductivity would be 16% higher without four-phonon scattering, and unchanged in the relaxation-time approximation.", "Our own correction for the longest sound waves, which phono3py's mesh samples poorly, gives 8% of the conductivity.", "The grains' walls are taken to scatter every phonon. The conductivity in grains includes 0.71 W/(m K) of tunnelling, which was calculated again with the walls' scattering added to the modes' widths. The values by axis within one grain include tunnelling.", "Tunnelling isn't calculated again for the mean values without four-phonon scattering and with one isotope of each element, but is held at 0.71 W/(m K).", "By the fitted force constants, the lowest optical mode at Γ is 73 cm⁻¹, with 83% of its kinetic energy on Ta and 14% on V; and the lowest mode of the waves that double the cell, at q = (1/2, 1/2, 1/2), is 51 cm⁻¹, with 94% of its kinetic energy on Ta. A mode can be low because its atoms are heavy, so these shares needn't show which atom is held most loosely.", "At 600 K its phonons are strongly damped. Heat then also shifts their frequencies, which is left out, and can change the value by a third or more.", "A separate calculation of its harmonic spectrum, by frozen waves, found no imaginary mode at its own wavevectors.", "The remaining notes are on the crystal's structure and ground state.", "The crystal lies 8 meV per atom above another structure of this formula, one from the Materials Project in space group I4_1md."]}, "run_times": {"this_property": ["Drawing of randomly displaced supercells: 2 s on 4 vCPUs (Intel Xeon).", "r²SCAN+U single point, 62 runs (spin-polarised): from 64 s (72 atoms, 12 k-points) to 5.0 min (120 atoms, 2×2×2 k-mesh) on 16 vCPUs, summing to 2.2 h.", "PBEsol+U single point, 4 runs (24 atoms, spin-polarised): from 12 s (24 k-points, light settings) to 25 s (32 k-points) on 4 vCPUs (AMD EPYC), summing to 68 s.", "PBEsol+U single point (24 atoms, 150 k-points, spin-polarised): 17 s on 16 vCPUs (AMD EPYC).", "PBEsol+U search for the lowest filling of the orbitals, 2 runs (24 atoms, 12 k-points, spin-polarised, light settings): 7 to 71 s each on 4 vCPUs (AMD EPYC).", "PBEsol+U relaxation (24 atoms, 32 k-points, spin-polarised, 7 steps): 18 s on 16 vCPUs (AMD EPYC).", "PBEsol+U single point with band energies, 3 runs (24 atoms, 150 k-points, spin-polarised): from 19 s (bands at 20 k-points) to 24 s (bands at 65 k-points) on 16 vCPUs (AMD EPYC), summing to 63 s.", "PBEsol+U DFPT permittivity and Born charges with their ground state (24 atoms, 105 k-points, 192-point k-mesh for the field's response in a reduced basis, spin-polarised): 6.4 min on 16 vCPUs (AMD EPYC).", "phono3py and FourPhonon, phonon Boltzmann transport with three-phonon scattering and randomly sampled four-phonon processes, after a fit of force constants to given forces (12 atoms, 729 three-phonon q-points): 7.5 min on 16 vCPUs (AMD EPYC).", "Together these used 39 vCPU-hours."]}}